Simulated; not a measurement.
{"step": "CCOH* → CCO* + H*", "face": "Rh(211)", "about": "Part of a network of reactions for the thermal atomic layer deposition of Rh on itself. The slab was cut from the crystal at rev-vdW-DF2's lattice (a = 3.811 Å), and is 8.4 Å thick, with its lowest 50% of atoms held. It has (111) terraces three atoms wide, between (100) steps. In rev-vdW-DF2's tests of this slab with Cl, CO and an adatom, a finer k-mesh than the energies' moved an energy of adsorption by up to 0.02 eV (1.3%), a wider cell (where the site was the same) by 0.006 eV (0.4%), and more held layers by 0.03 eV (1.7%), where the percentages are of those energies' mean size. The clean slab has no moment in rev-vdW-DF2, but r²SCAN+rVV10 has a magnetic state that is 2 meV an atom lower, which isn't used.", "method": "Plane-wave PAW DFT in our DFT code. rev-vdW-DF2 made the structures and vibrations, from starts that learned potentials proposed, and r²SCAN+rVV10, optB88-vdW and RPBE are single points on those structures. optB88-vdW is close kin to rev-vdW-DF2, so their agreement shows little, and RPBE has no dispersion, so it binds large fragments too weakly. A star marks what is adsorbed. Each fragment is alone in its cell on a clean face, where a film that grows is crowded and rough. Energies are electronic, with no zero-point energy unless they say so. The slab is Rh72, with its lowest 36 atoms held, in a cell of 1.07 nm² by 25 Å, with a dipole correction. Its k-mesh is 2×2 shifted for structures and 3×3 for energies, which are extrapolated from a Gaussian smearing of 0.2 eV. Each energy had a search for lower electronic states. rev-vdW-DF2's also tested for a magnet, and the other methods have spin only where it found one. Wavenumbers are with the slab held still, so by the reduced mass the stretch of a bond to one of its atoms is too low, by up to about half where that atom is much the lighter. Reactants and products are each at their lowest found, and apart, from runs that aren't among those timed here. Atoms count as bonded within 1.22 times the sum of their covalent radii plus 0.1 Å, and hollows of different stacking aren't told apart.", "search": "The learned potential PET-MAD began 18 scans and 40 guesses with the bonds half made, and refined the lowest, which it also tried at 24 other places. Another learned potential climbed from 32 copies of the lowest tops. DFT tried 3 of the lowest paths, and a lower one may exist. Moves between sites and conformers are taken to be faster than the step. One calculator jumped between all these structures, which is the likely cause of any warning on its trajectory's energy.", "known_errors": ["Against 15 barriers of small molecules on Ru, Rh, Ir and NiAl, derived from measurements (three are those of functionals that match molecular beams, one of them RPBE), the mean absolute error was 0.41 eV (46% of the mean size) in rev-vdW-DF2, 0.50 (55%) in r²SCAN+rVV10, 0.35 (39%) in optB88-vdW and 0.16 (18%) in RPBE. On average rev-vdW-DF2 put the 7 from the gas 0.56 eV (77%) too low, the 5 splittings on the surface 0.29 eV (31%) too low and the 3 recombinations 0.28 eV (22%) too high. In rev-vdW-DF2, 29 differences between them of over 0.2 eV (0.87 on average) were 58% off, and 86% had the right sign. So rev-vdW-DF2 missed our pass mark (0.2 eV and 25%, with differences under 50% off and 85% right in sign). RPBE met it. Trends between faces are barely tested. No measured case had a halogen, a precursor or a large ligand, or was on Mo or a silicide.", "A random 162 steps were searched again on PET-MAD alone, about three times as hard and from another seed. In rev-vdW-DF2 its top was over 0.1 eV lower (about 14% of a typical barrier) in 24, and that much higher in 11. Only 10 of the lower ones were converged saddles that lead to the products, and those were at most 0.5 eV lower.", "As a test of the program alone, VASP made r²SCAN+rVV10 single points on the same structures for 1099 steps of smaller fragments without spin. Its barriers differed from our DFT code's by a mean 0.004 eV (0.6% of their mean size), and by at most 0.03."], "outcome": "The top is a saddle that was converged on DFT's forces, with a negative curvature along its mode. DFT relaxations from its two sides gave the structures before and after it. Those could stop at 0.05 eV/Å, so either may be a shelf and no true minimum.", "top_above_the_reactants_eV": {"rev-vdW-DF2": 1.08, "r²SCAN+rVV10": 1.15, "optB88-vdW": 1.12, "RPBE": 1.22, "range": "0.14 eV, 12% of their mean size (0.07 eV without RPBE)"}, "reaction_energy_eV": {"rev-vdW-DF2": -0.13, "r²SCAN+rVV10": -0.17, "optB88-vdW": -0.14, "RPBE": -0.16, "range": "0.04 eV, 27% of their mean size (0.04 eV without RPBE)", "signs": "agree"}, "rates": {"about": "By transition-state theory, at kT/h over the highest in free energy of the top and the two sides, with no tunnelling, diffusion or count of equivalent paths. Where two fragments meet, a constant is per site, and is to be multiplied by both coverages. The adsorbate's atoms vibrate harmonically on a rigid slab, with imaginary modes and those under 50 cm⁻¹ raised to that, which understates the entropy of what is loosely bound.", "°C": [200, 300, 400], "forward": {"rev-vdW-DF2_zero_point_change_to_the_top_eV": -0.21, "rev-vdW-DF2_prefactor_over_the_top_at_300_°C_per_s": "8.7e+12", "log10_rate_constant_per_s": {"rev-vdW-DF2": [3.6, 5.3, 6.5], "r²SCAN+rVV10": [2.8, 4.7, 6.0], "optB88-vdW": [3.2, 5.0, 6.2], "RPBE": [2.1, 4.1, 5.5], "range": [1.5, 1.2, 1.0], "range_without_RPBE": [0.8, 0.6, 0.5]}}, "backward": {"rev-vdW-DF2_zero_point_change_to_the_top_eV": -0.06, "rev-vdW-DF2_prefactor_over_the_top_at_300_°C_per_s": "3.0e+12", "log10_rate_constant_per_s": {"rev-vdW-DF2": [0.1, 2.3, 3.9], "r²SCAN+rVV10": [-1.1, 1.3, 3.0], "optB88-vdW": [-0.4, 1.9, 3.5], "RPBE": [-1.7, 0.8, 2.6], "range": [1.8, 1.5, 1.3], "range_without_RPBE": [1.2, 1.0, 0.9]}}}, "in_rev-vdW-DF2": {"apart": {"CCOH*": "C to 3 Rh; C to 2 Rh", "CCO*": "C to 3 Rh; C to 2 Rh", "H*": "H to 2 Rh"}, "along_the_path": {"before": {"eV_against_the_top_on_the_structures_mesh": -0.84, "parting_O3–H4_Å": 0.98, "bonded": "C to 4 Rh; C to 2 Rh"}, "top": {"eV_against_the_top_on_the_structures_mesh": 0.0, "parting_O3–H4_Å": 1.42, "bonded": "C to 4 Rh; C to 2 Rh; H to 1 Rh"}, "after": {"eV_against_the_top_on_the_structures_mesh": -0.79, "parting_O3–H4_Å": 3.38, "bonded": "C to 4 Rh; C to 1 Rh; H to 1 Rh"}}, "at_the_top": {"bonds_to_the_slab_Å": {"C1–Rh(s)": [2.07, 2.11, 2.15, 2.17], "C2–Rh(s)": [2.06, 2.25], "H4–Rh(s)": [1.73]}, "own_bonds_Å": {"C1–C2": 1.44, "C2–O3": 1.27}, "bader_charge_e": -0.51, "bader_charges_e": {"C1": -0.38, "C2": 0.64, "O3": -1.0, "H4": 0.22}, "work_function_eV": {"clean": 5.15, "with_it": 5.39}, "d_band_centre_of_the_bonded_atoms_when_clean_eV": -1.78, "largest_move_of_a_slab_atom_Å": 0.12, "wavenumbers_cm-1": "1205i 149 239 290 349 367 420 506 597 948 1104 1452", "structure_Å": "C1 0.00 0.00 0.17; C2 1.23 0.58 0.63; O3 2.01 0.34 1.61; H4 3.24 0.47 0.93; Rh(s) 1.48 -0.41 -1.37; Rh(s) -0.63 1.30 -1.36; Rh(s) -2.02 -0.43 0.04; Rh(s) 0.03 -2.14 0.02; Rh(s) 1.79 2.14 -0.60; Rh(s) 3.97 0.44 -0.64"}}, "run_times": ["a search for a fragment's poses with the learned potential PET-MAD (76 atoms): 403 s on 16 vCPUs (AMD EPYC).", "a search for a step's saddles with the learned potential PET-MAD (76 atoms): 762 s on 16 vCPUs (AMD EPYC).", "rev-vdW-DF2 search for a saddle and its ends in our DFT code, with the learned potential PET-MAD choosing the steps (76 atoms): 974 s on 16 vCPUs (Intel Xeon).", "rev-vdW-DF2 relaxation of a slab in our DFT code (72 atoms): 34 s on 16 vCPUs (AMD EPYC).", "rev-vdW-DF2 single point on a slab in our DFT code, with a search for lower electronic states, 3 runs (72 to 76 atoms): 25 to 363 s each on 16 vCPUs (AMD EPYC).", "r²SCAN+rVV10 single point on a slab in our DFT code, with a search for lower electronic states, 2 runs (72 to 76 atoms): 122 to 155 s each on 16 vCPUs (AMD EPYC).", "optB88-vdW single point on a slab in our DFT code, with a search for lower electronic states, 2 runs (72 to 76 atoms): 38 to 66 s each on 16 vCPUs (AMD EPYC).", "RPBE single point on a slab in our DFT code, with a search for lower electronic states, 2 runs (72 to 76 atoms): 29 to 68 s each on 16 vCPUs (AMD EPYC, Intel Xeon).", "searches for saddles and their ends with a learned potential, and not DFT (76 atoms): 21 s on one shared H100.", "rev-vdW-DF2 force constants of an adsorbate by finite differences in our DFT code (76 atoms): 397 s on 16 vCPUs (AMD EPYC)."]}